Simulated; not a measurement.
{"series": "The ions of ZrOBrₙ, in the gas", "what_changes": "the number of Br ligands, n", "about": "These values are gathered from the members' own records, and the series may have further members that aren't given here. A pair of members is compared in the methods that have both. The methods disagree on it if two put it in opposite orders, each by more than any stated margin, and it's otherwise too close to tell if one is within that margin. Signs are counted likewise. A percentage is null where the mean size is within the margin. Agreement between methods doesn't show that they're right.", "quantities": [{"quantity": "the vertical ionisation energy, in eV", "methods_and_checks": ["Single points in PySCF, in a triple-zeta basis with diffuse functions (quadruple zeta for CCSD(T)), on ωB97X-D3(BJ) structures, with a shared spin–orbit shift and, unless the value is vertical, zero-point energy. A member may never have been made. The check that follows covers only the members that are marked as within it. On 24 measured vertical ionisation energies of transition metals' compounds (d⁰ and d¹⁰ halides and oxides, metallocenes and two carbonyls), ωB97M-V is off by a mean of 0.22 eV (2.3%), which passes the limit of 5% that was set beforehand, as do its trends."], "members": [{"member": "ZrO", "note": "The methods disagree on the spin of ZrO: the triplet is lower in PBE0-D3(BJ) and r²SCAN-D4, by up to 0.09 eV. The relaxed ZrO is taken as the singlet in every method. The lowest state of ZrO⁺ at the neutral's structure differs from the neutral's by more than one electron's orbital, so a spectrum's first strong band may be another's. Its own record has more doubts.", "ωB97M-V": 6.7, "PBE0-D3(BJ)": 6.73, "r²SCAN-D4": 6.78, "B2GP-PLYP-D3(BJ)": 6.75, "CCSD(T)": 6.88}, {"member": "ZrOBr", "ωB97M-V": 7.19, "PBE0-D3(BJ)": 7.24, "r²SCAN-D4": 7.22, "B2GP-PLYP-D3(BJ)": 7.12, "CCSD(T)": 7.15}, {"member": "ZrOBr2", "note": "In B2GP-PLYP-D3(BJ), ZrOBr2⁺ at the neutral's structure slid away from the electronic state that it started in.", "ωB97M-V": 10.92, "PBE0-D3(BJ)": 10.48, "r²SCAN-D4": 10.24, "B2GP-PLYP-D3(BJ)": 11.34, "CCSD(T)": 10.99}], "agreement": {"margin": 0.05, "all methods": {"on_each_member's_sign": {"agree": 3, "disagree": 0}, "on_each_pair's_order": {"agree": 3, "disagree": 0}}, "PBE0-D3(BJ) against ωB97M-V": {"on_each_member's_sign": {"agree": 3, "disagree": 0}, "on_each_pair's_order": {"agree": 3, "disagree": 0}, "mean_difference": -0.12, "mean_absolute_difference_as_percent_of_the_mean_size": 2.1, "mean_absolute_difference_in_changes_between_members_as_percent_of_their_mean_size": 11.6}, "r²SCAN-D4 against ωB97M-V": {"on_each_member's_sign": {"agree": 3, "disagree": 0}, "on_each_pair's_order": {"agree": 3, "disagree": 0}, "mean_difference": -0.19, "mean_absolute_difference_as_percent_of_the_mean_size": 3.2, "mean_absolute_difference_in_changes_between_members_as_percent_of_their_mean_size": 18.0}, "B2GP-PLYP-D3(BJ) against ωB97M-V": {"on_each_member's_sign": {"agree": 3, "disagree": 0}, "on_each_pair's_order": {"agree": 3, "disagree": 0}, "mean_difference": 0.133, "mean_absolute_difference_as_percent_of_the_mean_size": 2.2, "mean_absolute_difference_in_changes_between_members_as_percent_of_their_mean_size": 11.6}, "CCSD(T) against ωB97M-V": {"on_each_member's_sign": {"agree": 3, "disagree": 0}, "on_each_pair's_order": {"agree": 3, "disagree": 0}, "mean_difference": 0.07, "mean_absolute_difference_as_percent_of_the_mean_size": 1.2, "mean_absolute_difference_in_changes_between_members_as_percent_of_their_mean_size": 5.2}}}, {"quantity": "the adiabatic ionisation energy, in eV", "methods_and_checks": ["Single points in PySCF, in a triple-zeta basis with diffuse functions (quadruple zeta for CCSD(T)), on ωB97X-D3(BJ) structures, with a shared spin–orbit shift and, unless the value is vertical, zero-point energy. A member may never have been made. Each ion has the lowest form that any start reached. Other isomers weren't searched for, and may lie lower. The check that follows covers only the members that are marked as within it. On 23 measured adiabatic ionisation energies of transition metals' compounds (small oxides, carbonyls, Cp compounds and three monofluorides), ωB97M-V is off by a mean of 0.22 eV (2.9%), which passes the limit of 5% that was set beforehand, as do its trends."], "members": [{"member": "ZrO", "note": "It's within the check. The methods disagree on the spin of ZrO: the triplet is lower in PBE0-D3(BJ) and r²SCAN-D4, by up to 0.09 eV. The relaxed ZrO is taken as the singlet in every method. In ωB97M-V, ZrO is a mixture of spins (⟨S²⟩ is 0.49, against 0.00 for a pure singlet), and no energy is corrected for that.", "ωB97M-V": 6.68, "PBE0-D3(BJ)": 6.71, "r²SCAN-D4": 6.77, "B2GP-PLYP-D3(BJ)": 6.76, "CCSD(T)": 6.89}, {"member": "ZrOBr", "ωB97M-V": 7.1, "PBE0-D3(BJ)": 7.15, "r²SCAN-D4": 7.16, "B2GP-PLYP-D3(BJ)": 7.1, "CCSD(T)": 7.12}, {"member": "ZrOBr2", "ωB97M-V": 10.09, "PBE0-D3(BJ)": 9.92, "r²SCAN-D4": 9.9, "B2GP-PLYP-D3(BJ)": 10.03, "CCSD(T)": 10.16}], "agreement": {"margin": 0.05, "all methods": {"on_each_member's_sign": {"agree": 3, "disagree": 0}, "on_each_pair's_order": {"agree": 3, "disagree": 0}}, "PBE0-D3(BJ) against ωB97M-V": {"on_each_member's_sign": {"agree": 3, "disagree": 0}, "on_each_pair's_order": {"agree": 3, "disagree": 0}, "mean_difference": -0.03, "mean_absolute_difference_as_percent_of_the_mean_size": 1.0, "mean_absolute_difference_in_changes_between_members_as_percent_of_their_mean_size": 6.5}, "r²SCAN-D4 against ωB97M-V": {"on_each_member's_sign": {"agree": 3, "disagree": 0}, "on_each_pair's_order": {"agree": 3, "disagree": 0}, "mean_difference": -0.0133, "mean_absolute_difference_as_percent_of_the_mean_size": 1.4, "mean_absolute_difference_in_changes_between_members_as_percent_of_their_mean_size": 8.2}, "B2GP-PLYP-D3(BJ) against ωB97M-V": {"on_each_member's_sign": {"agree": 3, "disagree": 0}, "on_each_pair's_order": {"agree": 3, "disagree": 0}, "mean_difference": 0.00667, "mean_absolute_difference_as_percent_of_the_mean_size": 0.6, "mean_absolute_difference_in_changes_between_members_as_percent_of_their_mean_size": 4.1}, "CCSD(T) against ωB97M-V": {"on_each_member's_sign": {"agree": 3, "disagree": 0}, "on_each_pair's_order": {"agree": 3, "disagree": 0}, "mean_difference": 0.1, "mean_absolute_difference_as_percent_of_the_mean_size": 1.3, "mean_absolute_difference_in_changes_between_members_as_percent_of_their_mean_size": 5.6}}}, {"quantity": "the adiabatic electron affinity, in eV", "methods_and_checks": ["Single points in PySCF, in a triple-zeta basis with diffuse functions (quadruple zeta for CCSD(T)), on ωB97X-D3(BJ) structures, with a shared spin–orbit shift and, unless the value is vertical, zero-point energy. A member may never have been made. Each ion has the lowest form that any start reached. Other isomers weren't searched for, and may lie lower. The check that follows covers only the members that are marked as within it. On 36 measured adiabatic electron affinities of transition metals' compounds (mostly oxides and carbonyls, with only two halides), ωB97M-V is off by a mean of 0.20 eV (9.8%), which passes the limit of 12% that was set beforehand, as do its trends."], "members": [{"member": "ZrO", "note": "It's within the check. The methods disagree on the spin of ZrO: the triplet is lower in PBE0-D3(BJ) and r²SCAN-D4, by up to 0.09 eV. The relaxed ZrO is taken as the singlet in every method. In ωB97M-V, ZrO is a mixture of spins (⟨S²⟩ is 0.49, against 0.00 for a pure singlet), and no energy is corrected for that.", "ωB97M-V": 1.12, "PBE0-D3(BJ)": 1.13, "r²SCAN-D4": 1.08, "B2GP-PLYP-D3(BJ)": 1.08, "CCSD(T)": 1.2}, {"member": "ZrOBr", "note": "In ωB97M-V, ZrOBr⁻ is a mixture of spins (⟨S²⟩ is 0.29, against 0.00 for a pure singlet), and no energy is corrected for that.", "ωB97M-V": 1.58, "PBE0-D3(BJ)": 1.51, "r²SCAN-D4": 1.5, "B2GP-PLYP-D3(BJ)": 1.5, "CCSD(T)": 1.75}, {"member": "ZrOBr2", "ωB97M-V": 2.12, "PBE0-D3(BJ)": 2.15, "r²SCAN-D4": 2.21, "B2GP-PLYP-D3(BJ)": 2.11, "CCSD(T)": 2.17}], "agreement": {"margin": 0.05, "all methods": {"on_each_member's_sign": {"agree": 3, "disagree": 0}, "on_each_pair's_order": {"agree": 3, "disagree": 0}}, "PBE0-D3(BJ) against ωB97M-V": {"on_each_member's_sign": {"agree": 3, "disagree": 0}, "on_each_pair's_order": {"agree": 3, "disagree": 0}, "mean_difference": -0.01, "mean_absolute_difference_as_percent_of_the_mean_size": 2.3, "mean_absolute_difference_in_changes_between_members_as_percent_of_their_mean_size": 10.0}, "r²SCAN-D4 against ωB97M-V": {"on_each_member's_sign": {"agree": 3, "disagree": 0}, "on_each_pair's_order": {"agree": 3, "disagree": 0}, "mean_difference": -0.01, "mean_absolute_difference_as_percent_of_the_mean_size": 4.4, "mean_absolute_difference_in_changes_between_members_as_percent_of_their_mean_size": 17.0}, "B2GP-PLYP-D3(BJ) against ωB97M-V": {"on_each_member's_sign": {"agree": 3, "disagree": 0}, "on_each_pair's_order": {"agree": 3, "disagree": 0}, "mean_difference": -0.0433, "mean_absolute_difference_as_percent_of_the_mean_size": 2.7, "mean_absolute_difference_in_changes_between_members_as_percent_of_their_mean_size": 7.0}, "CCSD(T) against ωB97M-V": {"on_each_member's_sign": {"agree": 3, "disagree": 0}, "on_each_pair's_order": {"agree": 3, "disagree": 0}, "mean_difference": 0.1, "mean_absolute_difference_as_percent_of_the_mean_size": 6.2, "mean_absolute_difference_in_changes_between_members_as_percent_of_their_mean_size": 12.0}}}, {"quantity": "the peak of the total cross section for ionisation by electrons, in Å²", "methods_and_checks": ["The binary-encounter-Bethe (BEB) model, on PySCF's Hartree–Fock orbitals with its threshold moved to DFT's ionisation energy, or on G₀W₀'s levels from ωB97X-D3(BJ). Both have core potentials beyond Ne. On 1 measured peak cross section of a transition metal's compound, BEB on Hartree–Fock's levels is off by 0.30 Å² (2.0%), but that is too few to judge."], "members": [{"member": "ZrO", "note": "The methods disagree on the spin of ZrO: the triplet is lower in PBE0-D3(BJ) and r²SCAN-D4, by up to 0.09 eV. The relaxed ZrO is taken as the singlet in every method. In ωB97M-V, ZrO is a mixture of spins (⟨S²⟩ is 0.49, against 0.00 for a pure singlet), and no energy is corrected for that.", "BEB on Hartree–Fock's levels": 7.35, "BEB on G₀W₀'s levels": 7.66}, {"member": "ZrOBr", "BEB on Hartree–Fock's levels": 10.2, "BEB on G₀W₀'s levels": 11.5}, {"member": "ZrOBr2", "BEB on Hartree–Fock's levels": 12.7, "BEB on G₀W₀'s levels": 14.2}], "agreement": {"BEB on G₀W₀'s levels against BEB on Hartree–Fock's levels": {"on_each_member's_sign": {"agree": 3, "disagree": 0}, "on_each_pair's_order": {"agree": 3, "disagree": 0}, "mean_difference": 1.04, "mean_absolute_difference_as_percent_of_the_mean_size": 10.3, "mean_absolute_difference_in_changes_between_members_as_percent_of_their_mean_size": 22.2}}}, {"quantity": "the mean static electronic polarisability, in Å³", "methods_and_checks": ["ωB97M-V without its VV10 term, in PySCF, with all electrons in x2c-TZVPPall and diffuse functions. The polarisability is the electronic part alone, from the dipole in small static fields. The check that follows covers only the members that are marked as within it. On 16 measured polarisabilities (of hydrides, halides, three metallocenes and OsO4), ωB97M-V is off by a mean of 0.31 Å³ (3.6%), which passes the limit of 6% that was set beforehand, as do its trends."], "members": [{"member": "ZrO", "note": "The methods disagree on the spin of ZrO: the triplet is lower in PBE0-D3(BJ) and r²SCAN-D4, by up to 0.09 eV. The relaxed ZrO is taken as the singlet in every method. In ωB97M-V, ZrO is a mixture of spins (⟨S²⟩ is 0.49, against 0.00 for a pure singlet), and no energy is corrected for that.", "ωB97M-V": 14.7}, {"member": "ZrOBr", "note": "It has no value, since the dipole didn't change linearly with the field."}, {"member": "ZrOBr2", "ωB97M-V": 12.4}]}]}